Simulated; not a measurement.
{"formula": "Sc3Zr2Ag3", "space_group": "Immm", "property": "relaxed structure and formation energy", "method": {"name": "r²SCAN", "program": "dft", "known_error": "On alloys and other crystals with few anions or none in our tests, it missed measured formation enthalpies by 0.05 eV per atom and volumes by 1.5% on average. Its competing phases and elements may have used any of our builds. Put on one zero, their energies agreed within 0.13 meV per atom in nine of ten, but about one magnetic run in fifty ended in another state."}, "notes": ["A learned potential took the relaxation's first steps, and DFT finished it. No distortion of lower symmetry was looked for, except any that an order of spins or orbitals brings, so the crystal may be unstable against one.", "The hull is built from a list of measured and predicted phases of these elements, in the same method. Most of those were relaxed by a learned potential and then loosely by DFT, which in a few left the potential's cell as it was.", "In our tests the cohesive energies of 22 transition metals missed by 0.4 eV per atom on average, and a compound carries its elements' errors in proportion.", "The states at the Fermi level are averaged over about 0.1 eV.", "A label such as Sc1 counts that element's sites, in the structure's order.", "The formation energy is relative to hcp Sc (ferromagnetic in r²SCAN, unlike the real metal; the moments lower that metal by about 40 meV per Sc atom), ω-Zr (lower in r²SCAN than its usual form) and fcc Ag.", "Our list of phases has no other structure of this formula, so none was compared."], "structure": {"cell": {"a": 3.348, "b": 4.89, "c": 20.403}, "sites": [["Sc", "2a", 0, 0, 0], ["Sc", "4j", 0.5, 0, 0.375], ["Zr", "4i", 0, 0, 0.2354], ["Ag", "2c", 0.5, 0.5, 0], ["Ag", "4j", 0.5, 0, 0.1158]], "relaxed_in": "r²SCAN", "before_relaxation": {"source": "a calculated one from the Alexandria database", "space_group": "Immm", "cell": {"a": 3.414, "b": 4.872, "c": 20.24}, "sites": [["Sc", "2a", 0, 0, 0], ["Sc", "4j", 0.5, 0, 0.3758], ["Zr", "4i", 0, 0, 0.2406], ["Ag", "2c", 0.5, 0.5, 0], ["Ag", "4j", 0.5, 0, 0.1197]]}}, "values": {"formation_energy_eV_per_atom": -0.148, "energy_above_hull_meV_per_atom": 52, "cohesive_energy_eV_per_atom": 4.16, "band_gap_eV": 0.0, "states_at_fermi_level_per_eV_per_atom": 0.96, "unenhanced_sommerfeld_coefficient_mJ_per_K2_per_mol_of_atoms": 2.27, "density_g_per_cm3": 6.37, "volume_Å3_per_atom": 20.88, "magnetic_order": "none", "dimensions_of_bonding": 3, "is_polar": false, "nearest_neighbours_Å": {"Sc–Ag": 2.9, "Zr–Ag": 2.96}, "neighbours": {"Sc1": "8 Ag (4 at 2.90 and 4 at 2.96 Å) and 6 Sc (2 at 3.35 and 4 at 3.53 Å)", "Sc2": "6 Ag (4 at 2.97 and 2 at 3.05 Å), 4 Zr (2 at 3.30 and 2 at 3.32 Å) and 4 Sc (2 at 3.35 and 2 at 3.53 Å)", "Zr": "2 Ag at 2.96 Å, 6 Zr (4 at 3.02 and 2 at 3.35 Å) and 4 Sc (2 at 3.30 and 2 at 3.32 Å) [anticuboctahedron]", "Ag1": "8 Sc (4 at 2.96 and 4 at 3.05 Å) and 6 Ag (2 at 3.35 and 4 at 3.40 Å)", "Ag2": "6 Sc (2 at 2.90 and 4 at 2.97 Å), 2 Zr at 2.96 Å and 4 Ag (2 at 3.35 and 2 at 3.40 Å)"}, "lowest_mixture_of_other_formulas": [{"formula": "ScAg", "space_group": "Pm-3m", "share_of_atoms": 0.75, "formation_energy_eV_per_atom": -0.266, "structure_is_from": "the Materials Project"}, {"formula": "Zr", "share_of_atoms": 0.25}], "energy_above_that_mixture_meV_per_atom": 52}, "notes_on_the_results": {"notes": ["No lower state came from starting with parallel or opposed spins."]}, "run_times": {"relaxation_and_ground_state": ["The learned potential PET-MAD, first guess at the structure, which DFT may not use (8 atoms): 11 s on 4 vCPUs (AMD EPYC).", "r²SCAN single point, 15 runs (8 atoms): from 12 s (192 k-points, light settings) to 31 s (192 k-points, spin-polarised, light settings) on 4 vCPUs (AMD EPYC), summing to 5.5 min.", "r²SCAN single point, 4 runs (16 atoms, spin-polarised, light settings): from 17 s (96 k-points) to 29 s (120 k-points) on 16 vCPUs (AMD EPYC), summing to 88 s.", "r²SCAN relaxation, 2 runs (8 atoms): 13 s (336 k-points, 6 steps) and 14 s (640 k-points, 5 steps) on 16 vCPUs (AMD EPYC).", "r²SCAN single point with band energies (8 atoms, 336 k-points, bands at 229 k-points): 12 s on 16 vCPUs (AMD EPYC).", "Together these used 57 vCPU-minutes."]}}